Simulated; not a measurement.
{"formula": "NbCo7", "space_group": "Fm-3m", "property": "magnetocrystalline anisotropy and orbital moments", "method": {"name": "r²SCAN with spin–orbit coupling, by second variation with a local stand-in for r²SCAN's exchange–correlation kernel in the spins' response", "program": "dft", "known_error": "We haven't tested its orbital moments against measurements."}, "notes": ["Orbital moments are means over a site's atoms, within atomic spheres, in second variation, and positive where parallel to the atom's spin.", "The finest k-mesh has 432 points, with 62 empty bands and a smearing of 0.1 eV.", "An element's sites are numbered as they come in the structure.", "The remaining notes are on the crystal's structure and ground state.", "r²SCAN puts the magnetic metals Cr, Fe and Co too low in energy beside many of their compounds, so one that has been made can seem unstable, most of all where that element is among its competing phases.", "r²SCAN can give a metal moments that are too large, or that the real one lacks, and can choose the wrong order."], "structure": {"cell": {"a": 7.173}, "sites": [["Nb", "4a", 0, 0, 0], ["Co", "4b", 0.5, 0.5, 0.5], ["Co", "24d", 0, 0.25, 0.25]], "relaxed_in": "r²SCAN", "starting_structure": "a guess, made by putting other elements into a known structure and scaling its cell"}, "values": {"anisotropy_constant_MJ_per_m3": null, "spin_magnetisation_T": 1.22, "orbital_moments_μB": {"spins along a": {"Nb": -0.01, "Co1": 0.073, "Co2": 0.059}}}, "ground_state": {"method": "r²SCAN", "program": "dft", "energy_above_hull_meV_per_atom": 124, "magnetic_order": "ferromagnetic"}, "notes_on_the_results": {"notes": ["Spin–orbit coupling is added to the collinear state by second variation. In r²SCAN the spin moments within atomic spheres are Nb −0.49, Co1 2.10, Co2 1.50 μB.", "The crystal and its order are cubic, so to second order in the coupling no direction is favoured. The fourth-order constant that is left isn't calculated. In a metal it is usually some hundredths of a MJ/m³, but can be much more where an atom has a large orbital moment."]}, "run_times": {"this_property": ["r²SCAN single point with force-theorem magnetic anisotropy (8 atoms, 432 k-points, spin-polarised): 34 s on 4 vCPUs (AMD EPYC)."]}}